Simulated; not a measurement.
{"formula": "Ca2PdH6", "space_group": "I4/mmm", "property": "relaxed structure and formation energy", "method": {"name": "r²SCAN", "program": "dft", "known_error": "On compounds other than oxides and halides in our tests, it missed measured formation enthalpies by 0.06 eV per atom and volumes by 1.6% on average. Its competing phases and elements may have used any of our builds. Put on one zero, their energies agreed within 0.13 meV per atom in nine of ten, but about one magnetic run in fifty ended in another state."}, "notes": ["A learned potential took the relaxation's first steps, and DFT finished it. No distortion of lower symmetry was looked for, except any that an order of spins or orbitals brings, so the crystal may be unstable against one.", "The hull is built from a list of measured and predicted phases of these elements, in the same method. Most of those were relaxed by a learned potential and then loosely by DFT, which in a few left the potential's cell as it was.", "In our tests the cohesive energies of 22 transition metals missed by 0.4 eV per atom on average, and a compound carries its elements' errors in proportion.", "The states at the Fermi level are averaged over about 0.1 eV.", "The formation energy leaves out zero-point energy, which matters with so much hydrogen.", "A label such as H1 counts that element's sites, in the structure's order.", "The formation energy is relative to fcc Ca, fcc Pd (ferromagnetic in r²SCAN, unlike the real metal; the moments lower that metal by about 10 meV per Pd atom) and H₂ molecules.", "Our list of phases has no other structure of this formula, so none was compared."], "values": {"formation_energy_eV_per_atom": -0.571, "energy_above_hull_meV_per_atom": 0, "cohesive_energy_eV_per_atom": 3.05, "band_gap_eV": 0.0, "states_at_fermi_level_per_eV_per_atom": 0.07, "unenhanced_sommerfeld_coefficient_mJ_per_K2_per_mol_of_atoms": 0.16, "density_g_per_cm3": 3.57, "volume_Å3_per_atom": 9.94, "magnetic_order": "none", "dimensions_of_bonding": 3, "is_polar": false, "nearest_neighbours_Å": {"Pd–H": 1.67, "Ca–H": 2.25}, "neighbours": {"Ca": "12 H (4 at 2.25, 4 at 2.62 and 4 at 2.72 Å) [CaH₁₂ cuboctahedron]", "Pd": "6 H (2 at 1.67 and 4 at 1.84 Å)", "H1": "2 Pd at 1.84 Å (180° apart) and 4 Ca at 2.72 Å", "H2": "4 Ca at 2.25 Å", "H3": "1 Pd at 1.67 Å and 4 Ca at 2.62 Å"}, "shortest_distances_of_other_pairs_Å": {"Ca–Pd": 3.28, "Ca–Ca": 3.67, "Pd–Pd": 3.67}, "lowest_mixture_of_other_formulas": [{"formula": "CaPdH3", "space_group": "Pm-3m", "share_of_atoms": 0.556, "formation_energy_eV_per_atom": -0.576, "structure_is_from": "the Materials Project"}, {"formula": "CaH2", "space_group": "Pnma", "share_of_atoms": 0.333, "formation_energy_eV_per_atom": -0.673, "structure_is_from": "the Materials Project"}, {"formula": "H2", "share_of_atoms": 0.111}], "energy_above_that_mixture_meV_per_atom": -27}, "structure": {"cell": {"a": 3.672, "c": 13.272}, "sites": [["Ca", "4e", 0, 0, 0.3486], ["Pd", "2a", 0, 0, 0], ["H", "4c", 0, 0.5, 0], ["H", "4d", 0, 0.5, 0.25], ["H", "4e", 0, 0, 0.1255]], "relaxed_in": "r²SCAN", "before_relaxation": {"source": "a calculated one, made by putting other elements into a structure from the Materials Project or the Crystallography Open Database and relaxing it with the learned potential PET-OMat", "space_group": "I4/mmm", "cell": {"a": 3.697, "c": 13.329}, "sites": [["Ca", "4e", 0, 0, 0.3482], ["Pd", "2a", 0, 0, 0], ["H", "4c", 0, 0.5, 0], ["H", "4d", 0, 0.5, 0.25], ["H", "4e", 0, 0, 0.1256]]}}, "notes_on_the_results": {"notes": ["Through its 12 H, Ca shares faces with 5 Ca and 4 Pd, edges with 4 Ca, and corners with 8 Ca. Through its 6 H, Pd shares faces with 8 Ca, and corners with 4 Pd (Pd–H–Pd 180°).", "The relaxed crystal is itself among the listed phases, one from Alexandria.", "No moments survive from a start with parallel spins."]}, "run_times": {"relaxation_and_ground_state": ["The learned potential PET-MAD, first guess at the structure, which DFT may not use (9 atoms): 12 s on 4 vCPUs (AMD EPYC).", "r²SCAN single point, 4 runs (9 atoms): from 5 s (400 k-points, light settings) to 9 s (1,125 k-points) on 4 vCPUs, summing to 28 s.", "r²SCAN relaxation (9 atoms, 400 k-points, 6 steps): 10 s on 4 vCPUs (AMD EPYC).", "r²SCAN relaxation (9 atoms, 1,125 k-points, 6 steps): 6 s on 16 vCPUs (AMD EPYC).", "r²SCAN single point with band energies (9 atoms, 512 k-points, bands at 223 k-points): 14 s on 4 vCPUs (Intel Xeon).", "Together these used 5.9 vCPU-minutes."]}}